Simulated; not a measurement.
{"formula": "K2O2", "space_group": "Cmce", "property": "the cohesive energy", "method": {"name": "diffusion Monte Carlo on cohesion, starting from the crystal as relaxed in r²SCAN", "program": "QMCPACK 4.4.0; Quantum ESPRESSO 7.5", "as_run": ["QMCPACK calculated the energy by diffusion Monte Carlo, with the nodes of LDA's orbitals, for the structure that r²SCAN relaxed, and moved no atom."], "by_quantity": ["cohesive energy: diffusion Monte Carlo"], "in_general": "Fixed-node diffusion Monte Carlo on LDA's orbitals with ccECP pseudopotentials, extrapolated from two supercells and two time steps, without vibrations or spin–orbit coupling. In our tests this set-up missed twelve simple crystals' measurements without zero-point energy (Goldzak et al., 2022) by 0.05 eV per atom on average and 0.12 at most. r²SCAN's average was 0.06. This set-up missed some compounds of Ti or later groups' metals by up to 0.8. Quantum ESPRESSO gives the crystal's orbitals and size corrections, and QMCPACK its energy. The free atoms are QMCPACK's on PySCF's orbitals, or PySCF's alone for H, Li, Be, Na and Mg. Our own scripts extrapolate the energies.", "caveats": ["The error is that of the walks' statistics and of the extrapolation from two supercells to an endless crystal, with an allowance for the fixed nodes and the pseudopotentials. That allowance, 0.06 eV per atom, mostly cancels between two forms of one formula. But a run scatters by about 0.02, or about its statistical error where that is larger, and such scatter doesn't cancel."]}, "notes": ["QMCPACK calculated the energy by diffusion Monte Carlo, with the nodes of LDA's orbitals, for the structure that r²SCAN relaxed, and moved no atom.", "The error is that of the walks' statistics and of the extrapolation from two supercells to an endless crystal, with an allowance for the fixed nodes and the pseudopotentials. That allowance, 0.06 eV per atom, mostly cancels between two forms of one formula. But a run scatters by about 0.02, or about its statistical error where that is larger, and such scatter doesn't cancel. The statistical error is a chosen aim, which longer walks would lower."], "caution": "Some of these results are doubtful; see the notes after them.", "structure": {"cell": {"a": 6.694, "b": 6.961, "c": 6.45}, "sites": [["K", "8e", 0.25, 0.159, 0.25], ["O", "8f", 0, 0.0874, 0.5687]], "relaxed_in": "r²SCAN", "starting_structure": "a measured one from the Crystallography Open Database"}, "values": {"cohesive_energy_by_diffusion_Monte_Carlo_in_eV_per_atom": 2.96, "correction_by_diffusion_Monte_Carlo_to_the_cohesive_energy_in_eV_per_atom": null}, "notes_on_the_results": {"notes": ["Cohesive energy by diffusion Monte Carlo: 2.96 ± 0.09 eV per atom, from free atoms with the same pseudopotentials, without zero-point motion.", "r²SCAN itself gives 3.03 eV per atom. The difference, −0.07, doesn't count as a correction, since this set-up may have a larger error for such a compound.", "The walks were in supercells of 8 and 32 atoms at a time step of 0.025 Ha⁻¹, and in the smaller at 0.05 too. Their cohesive energies were first corrected in LDA, by −0.006 and +0.000 eV per atom for their k-points, and by −0.760 and −0.190 for their size, after Kwee, Zhang and Krakauer (2008). The extrapolation to an endless crystal then changes the larger's by +0.064, and that to no time step by −0.055. The walks' statistics alone give an error of 0.018. This set-up makes bonds among N, O and F atoms too weak, so the cohesive energy of K₂O₂ may be up to 0.09 eV per atom too low, beyond its error."], "on_the_method": {"caveats": ["This set-up makes bonds among N, O and F atoms too weak, so the cohesive energy of K₂O₂ may be up to 0.09 eV per atom too low, beyond its error."], "uncertainty_of_the_calculation": {"cohesive energy": "0.09 eV per atom"}}}, "run_times": {"this_calculation": ["Quantum ESPRESSO, LDA ground states without and with the KZK finite-size correction (8 atoms, 4×4×4 k-mesh, 420 Ry cutoff): 3.8 min on 16 vCPUs (AMD EPYC)."]}}